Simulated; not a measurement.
{"formula": "Tm2S3", "space_group": "R-3c", "property": "refractive index and optical absorption", "method": {"name": "r²SCAN by independent particles, moved to HSE06's gap, without excitons, local fields, phonons or spin–orbit coupling", "program": "our DFT code", "known_error": "We have no test with 4f electrons held in the core, and in our tests on 54 other crystals with direct gaps over 1.2 eV, it missed the refractive index measured below the gap by 3% on average."}, "notes": ["The 4f electrons of Tm are held in the core, so every transition from or to them is missing, and the real crystal can absorb light below these onsets.", "The onsets share the error of HSE06's gap. In our tests on six semiconductors with 4f electrons in the core, HSE06's gap was narrower than the measured one, mostly an edge of absorption, by 0.35 eV on average and by up to 0.6.", "Coordinates of k are in the reciprocal axes of the conventional cell.", "The remaining notes are on the crystal's structure and ground state.", "A real form can lie above another if it is made at high pressure or temperature. DFT can also misrank two forms, as r²SCAN puts rutile above anatase, and hcp Co above bcc.", "Tm is calculated as trivalent, with its 4f electrons held in the core, so their moment and levels are left out. Its PAW file is pslibrary's, regenerated with an added f projector that was set by agreement with VASP.", "The gap in r²SCAN is usually too narrow, but the 4f levels that are left out, above all Pr's and Tb's, can really lie inside a wide gap, and make the real one narrower still."], "caution": "The crystal's structure or ground state is in some doubt; see the notes after the results.", "structure": {"cell": {"a": 6.762, "c": 18.261}, "sites": [["Tm", "12c", 0, 0, 0.1506], ["S", "18e", 0.3031, 0, 0.25]], "relaxed_in": "r²SCAN", "starting_structure": "a measured one from the Crystallography Open Database"}, "values": {"refractive_index_at_long_wavelengths": 2.34, "electronic_permittivity": 5.48, "refractive_index_at_589_nm": 2.46, "refractive_index_at_589_nm_by_polarisation": {"across c": 2.47, "along c": 2.44}, "birefringence_at_long_wavelengths": 0.027, "birefringence_at_589_nm": 0.031, "abbe_number": 15, "onset_of_direct_absorption_at_1_per_μm_eV": 3.79, "onset_above_band_gap_eV": 0.31, "onset_of_direct_absorption_at_10_per_μm_eV": 3.92, "direct_absorption_at_589_nm_per_μm": 0, "efficiency_of_an_ideal_solar_cell_0.5_μm_thick_by_direct_absorption_percent": 0.2}, "ground_state": {"method": "r²SCAN", "program": "our DFT code", "energy_above_hull_meV_per_atom": 14, "magnetic_order_without_4f_moments": "none"}, "notes_on_the_results": {"notes": ["Every transition is moved up by 0.62 eV, which makes the least direct gap 3.79 eV, as in HSE06. The band gap in HSE06 is 3.48 eV, and without phonons nothing is absorbed between the two.", "The transition across r²SCAN's least direct gap, at a point near k = (0.33, 0.28, 0.06), is weak: its Kane energy 2|p|²/m is 0.56 eV, as a mean over polarisations (0.73 across c and 0.23 along c). The first transition at that point whose mean Kane energy is 1 eV or more lies 0.54 eV higher.", "The polarisations' onsets lie close together: their spread, from where one reaches 1 per μm to where all do, is 0.02 eV.", "Up to 11 eV, the mean ε₂, smoothed, has peaks of 8.6 at 5.3 eV, 7.8 at 6.2 eV and 7.3 at 8.1 eV.", "The remaining notes are on the crystal's structure and ground state.", "The crystal lies 14 meV per atom above another structure of this formula, a measured one (COD 1537163) in space group Ia-3."]}, "run_times": {"this_property": ["Our DFT code, HSE06 single point with band energies (10 atoms, 50 k-points, bands at 5 k-points): 2.2 min on 16 vCPUs (AMD EPYC).", "Our DFT code, r²SCAN single point with independent-particle optics, 2 runs (10 atoms, 4×4×4 k-mesh): 11 s (1 k-point for the optics, 41 empty bands) and 6.0 min (65 empty bands) on 4 vCPUs (Intel Xeon).", "Together these used 59 vCPU-minutes."]}}